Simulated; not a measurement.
{"formula": "Rh2NbGa", "space_group": "I4/mmm", "property": "optical response and colour of a metal", "method": {"name": "r²SCAN", "program": "dft", "known_error": "In our tests on 21 metals, its reflectance near 633 nm missed the measured one by 4 percentage points in the median, but by 19 to 28 in copper, TiN and AuAl₂, and in an earlier test by 38 in VN."}, "notes": ["The spectrum is that of independent particles, without local fields or spin–orbit coupling. The free electrons' damping isn't calculated, but taken as 0.1 eV. The transitions between bands are smeared by 0.1 eV, and their lifetimes, which would smooth peaks and dips, are left out.", "A reflectance is a flat surface's at normal incidence, and the colour is that of its mirror reflection in daylight. They and ε are means over polarisations. The film is free-standing and has that mean ε, and the sunlight is AM1.5G. The sphere is far smaller than the wavelength, and a value for a range is a mean over photon energy. The dip is the lowest clear local minimum from 390 to 750 nm, and its place is only rough.", "The lowest plasmon is taken as the first energy at which ε₁ rises through zero with an ε₂ under 2, or under 5 if that zero is sharp. The strongest peak of energy loss can lie far higher. Over 8 eV ε₁ often grazes zero, so the plasmon can be many eV wide, and another zero could have counted. Its energy hasn't been tested against measurement."], "structure": {"cell": {"a": 4.003, "c": 7.343}, "sites": [["Rh", "4d", 0, 0.5, 0.25], ["Nb", "2a", 0, 0, 0], ["Ga", "2b", 0, 0, 0.5]], "relaxed_in": "r²SCAN", "starting_structure": "a calculated one from the Alexandria database"}, "values": {"unscreened_plasma_energy_of_free_electrons_eV": 3.32, "least_unscreened_plasma_energy_over_polarisations_eV": 2.41, "polarisation_of_plasmon_and_onset": "along c", "lowest_plasmon_eV": 14.64, "interband_onset_eV": null, "reflectance_percent": {"450 nm": 55, "550 nm": 53, "633 nm": 52, "650 nm": 52}, "permittivity_at_633_nm": {"ε1": 15, "ε2": 24}, "dip_in_reflectance": {"wavelength_nm": 740, "reflectance_percent": 52}, "interband_ε2": {"0.5 eV": 48, "0.75 eV": 36, "1 eV": 26, "1.25 eV": 24, "1.5 eV": 24, "2 eV": 24, "3 eV": 26, "5 eV": 12}, "colour_CIELAB": {"L*": 78, "a*": 1, "b*": -2, "C*": 2}, "sunlight_absorbed_by_an_opaque_piece_percent": 45, "daylight_through_a_10_nm_film_percent": 17, "width_of_hyperbolic_range_eV": 0.0, "absorption_of_a_small_sphere_in_water_um2_per_um3": {"400 to 700 nm": 7.9, "700 to 1350 nm": 4.0}, "mean_interband_ε2_from_800_to_2500_nm": 30}, "ground_state": {"method": "r²SCAN", "program": "dft", "energy_above_hull_meV_per_atom": 0, "magnetic_order": "none"}, "notes_on_the_results": {"notes": ["The free electrons' plasma energy is 3.32 eV (2.4 across c and 4.6 along c). The plasmon is given for light polarised along c, where the crystal conducts best. That polarisation's ε₁ first rises through zero at 1.07 eV, but with an ε₂ of 23 that is too damped to count as a plasmon. The lowest zero that is sharp, or has little loss, is the plasmon at 14.64 eV.", "For light polarised along c, the ε₂ of the transitions between bands is already over 1 at 0.3 eV, the lowest energy that is looked at, so no onset is given. A clear window, in which it stays under 1 just above the plasmon, is looked for only where the plasmon lies under 5 eV.", "At 633 nm, depending on the polarisation, it reflects 53% across c and 50% along c, a contrast of 2 points by the unrounded values.", "The absorption of a small sphere of it in water has no strong, clear peak between 0.5 and 5 eV, but rises to 43 μm² per μm³ by 5 eV. The sphere's plasmon needs ε₁ near −3.5 and a small ε₂.", "From 0.31 eV to 1.07 eV, ε₁ is negative for one polarisation and positive for another, and that is the widest of several such stretches. But to count as hyperbolic it has to be larger in size than ε₂ in both, and no such range is 0.05 eV wide. Within that stretch it comes nearest at 0.60 eV, where ε is 21 + 43i across c and −40 + 59i along c."]}, "run_times": {"this_property": ["r²SCAN single point with independent-particle optics (4 atoms, 972 k-points, 34 empty bands, k·p interpolation between the k-points): 3.9 min on 4 vCPUs (AMD EPYC)."]}}